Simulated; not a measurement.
{"formula": "Ba2HgNpS6", "space_group": "P2_1/c", "property": "orbital make-up of the electronic states", "method": {"name": "r²SCAN+rVV10, with Löwdin's projections of the states", "program": "our DFT code", "known_error": "In our tests on 61 crystals, our DFT code and VASP agreed within 0.05 eV on a centre and 1 point on a share nine times in ten, but another choice of orbitals often changes a share by 10 to 60% of itself, and typically moves a centre by 0.1 eV, or by 0.3 for an early metal's d and 0.7 for a metal's p."}, "notes": ["Our DFT code projects the states on free atoms' orbitals, made orthogonal by Löwdin's method, and our own script averages over energy, so counts and shares are approximate.", "A shell's centre is the mean energy of the middle 80% of its filled states, over all its element's atoms, and its marks are the means around their 10% and 90% points. Its count includes its share of the bonds, so a formally empty shell has one too.", "Energies are from the valence-band top, and states are counted down to −12 eV, or −17 for Ba 5p, Hg 5d, Np 6d and S 3p. A shell may have gaps between its marks, so its centre is a mean and needn't be a level. Weight in a distant band can pull a mark far out, and the centre too.", "In reality the 5f states of Np are much changed by spin–orbit coupling and by correlation, which are left out, so their figures are only a rough guide.", "The shares of the highest filled and the lowest empty state are means over any states that are degenerate with them. Those within 0.3 eV can differ, since a flatter band nearby can outweigh that state.", "The rest of the states lies in shells that aren't named, such as most elements' outer s, or in no orbital, as between the atoms. Most metals' empty p shells aren't projected on, so their neighbours' counts and shares take in part of that weight.", "The empty d shell of Ba is projected on for the shares, and not for the counts.", "The d shells of Ba and Np are wide enough to take in part of the neighbours' states, so their weight in the filled states can be too high.", "These states are calculated without spin–orbit coupling, which would split Ba 5p and Hg 5d.", "The remaining notes are on the crystal's structure and ground state.", "A partly filled 5f shell has several states in r²SCAN, and a calculation can end in one that is up to 0.1 eV per atom above the lowest, with another gap and another ranking of the magnetic orders.", "The ground state's moments on neptunium are the spins alone, without the orbital moments that spin–orbit coupling brings. The real moments on neptunium, and their order, may be quite different, or they may vanish.", "r²SCAN puts the filled 5f levels of neptunium too high and the empty ones too low, so the real gap may be much wider than r²SCAN's.", "r²SCAN+rVV10 can choose the wrong magnetic order, or give one to a crystal that really has none."], "values": {"filled_shells": {"Ba 5p": {"electrons_per_atom": 6.0, "centre_eV": -11.87, "lower_mark_eV": -12.6, "upper_mark_eV": -10.8}, "Hg 5d": {"electrons_per_atom": 9.9, "centre_eV": -6.39, "lower_mark_eV": -6.8, "upper_mark_eV": -5.4}, "Np 6d": {"electrons_per_atom": 2.9, "centre_eV": null, "lower_mark_eV": null, "upper_mark_eV": -1.6}, "Np 5f": {"electrons_per_atom": 3.9, "centre_eV": -1.09, "lower_mark_eV": -2.0, "upper_mark_eV": -0.6}, "S 3p": {"electrons_per_atom": 4.8, "centre_eV": -1.69, "lower_mark_eV": -3.6, "upper_mark_eV": -0.4}}, "shares_within_0.3_eV_of_the_valence_band_top_percent": {"S 3p": 84, "Np 5f": 6, "Ba 5d": 3, "Hg 5d": 2, "Np 6d": 1, "the rest": 3}, "shares_within_0.3_eV_of_the_conduction_band_bottom_percent": {"Np 5f": 62, "S 3p": 23, "Ba 5d": 2, "Np 6d": 1, "the rest": 12}, "shares_of_the_highest_filled_state_percent": {"S 3p": 84, "Np 5f": 5, "Hg 5d": 4, "Ba 5d": 3, "Np 6d": 1, "the rest": 4}, "shares_of_the_lowest_empty_state_percent": {"Np 5f": 61, "S 3p": 18, "Np 6d": 3, "Ba 5d": 2, "the rest": 17}}, "structure": {"cell": {"a": 7.217, "b": 7.661, "c": 11.976, "beta": 126.35}, "sites": [["Ba", "4e", 0.2298, 0.0756, 0.7495], ["Hg", "2a", 0, 0, 0], ["Np", "2d", 0.5, 0, 0.5], ["S", "4e", 0.1715, 0.1786, 0.4558], ["S", "4e", 0.276, 0.7241, 0.453], ["S", "4e", 0.3366, 0.0226, 0.2409]], "relaxed_in": "r²SCAN+rVV10", "starting_structure": "a calculated one from the Alexandria database"}, "ground_state": {"method": "r²SCAN+rVV10", "program": "our DFT code", "energy_above_hull_meV_per_atom": 119, "magnetic_order": "antiferromagnetic"}, "notes_on_the_results": {"notes": ["Part of Np 6d lies far down, among the s bands, which pull its lower mark down to −12.1 eV, and can pull its centre too, which comes out at −4.52 eV, so neither is given as a value.", "The highest energy at which Ba 5p holds most of the states is −11.60 eV, with no empty range between that and the next filled states."]}, "run_times": {"this_property": ["Our DFT code, r²SCAN+rVV10 single point with density of states, 2 runs (20 atoms, 48 k-points, 384-point k-mesh for the density of states, spin-polarised): 5.4 to 7.2 min each on 16 vCPUs (Intel Xeon).", "Of these, the runs added for the analysis of the shells (methods run: r²SCAN+rVV10) used 87 vCPU-minutes.", "Of these, the runs added for the analysis of the band edges (methods run: r²SCAN+rVV10) used 1.9 vCPU-hours.", "A calculation may also rest on runs that weren't added for it."]}}